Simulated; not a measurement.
{"material": "amorphous SiO₂/largely crystalline HfO₂ with an oxide layer of 75% Li and 25% Ba", "family": "dipole layers between amorphous silica and largely crystalline hafnia", "design": {"dopant": "Li", "codopant": "Ba", "share": 25}, "added_cations_1e14_per_cm2": {"Ba": 1.81, "Li": 5.44}, "method": "Learned potentials made this structure. NEP89 quenched the two films, and PET-MAD relaxed them, and then, with every mass set to 25 u, melted the middle of the stack at 5000 K, held it at 3200 K for 4.5 ps, cooled it to 1400 K in 9 ps and then to 100 K, and relaxed it. r²SCAN at 500 eV (PAW, Γ point, dipole correction) then relaxed it for up to 12 steps, towards 0.12 eV/Å. Atoms tagged 0 stayed where the potentials put them, and those tagged 2 moved as one body. The undoped stacks' and crystalline oxides' values were calculated beforehand in the DFT code, with the same PAW files. A threshold shift is the vacuum step of a blank, which is the same stack with a layer of HfO₂, less this stack's.", "check_against_measurements": "This method missed its check: for six elements, differences between mean shifts were 0.32 V off, where 0.25 was allowed and predicting no change gives 0.44. That supports a large change's direction, and not its size. The other quantities are unchecked. No measured shift was compared for Ba. No measured shift was compared for Li.", "limits": "There is no silicon channel, gate metal or fixed charge, and the layer was put at the interface by hand. The potentials have no explicit long-range electrostatics. PET-MAD's energies favour large dipoles more than r²SCAN's do, so it probably exaggerates differences between layers. The slab's free faces can set its gap. The melt's height is fixed by an assumed volume for each oxide, which the added thickness mostly repeats.", "note": "This is one small glass. Its step scatters from glass to glass by 0.6 to 1.2 V, depending on the layer, so only the mean of many is a prediction. A state's shares are as the DFT code divides it among the atoms, and another division would give other shares.", "zero_of_the_shifts": "The blank only adds HfO₂ to HfO₂, which should shift nothing, yet its vacuum step lies 0.26 ± 0.05 V from that of the stack with no layer, for an unknown cause. So the zero of these shifts is unsure by about that much, and those from the blank were mostly more negative than the measured ones.", "threshold_shift_of_all_cells_V": {"mean": -1.077, "standard_error": 0.077, "cells": 126, "mean_from_the_stack_with_no_layer": -0.805}, "r2SCAN": {"vacuum_step_hafnia_less_silica_eV": -0.93, "slab_gap_eV": 3.994, "highest_filled_state_shares": {"Si": 0.06, "O": 0.92, "Hf": 0.0, "Li": 0.02, "Ba": 0.0}, "lowest_empty_state_shares": {"Si": 0.0, "O": 0.45, "Hf": 0.55, "Li": 0.0, "Ba": 0.0}, "threshold_shift_V": -1.471, "largest_force_left_eV_per_angstrom": 0.065, "dopants": {"Ba": {"effective_coordination_number": 5.64, "oxygen_bond_angstrom": 2.799, "share_of_its_oxygens_on_Si": 0.67, "share_of_its_oxygens_on_Hf": 0.42}, "Li": {"effective_coordination_number": 3.0, "oxygen_bond_angstrom": 1.906, "share_of_its_oxygens_on_Si": 0.73, "share_of_its_oxygens_on_Hf": 0.47}}, "Si_O_Si_bridges": 42, "oxygens_on_one_Si": 12, "O_O_bonds": 0}, "structure_from_the_learned_potentials": {"cell_angstrom": [10.5, 10.5, 28.0], "elements": "Si O O O O O Si Si Si O O Si O O O O Si O Si O O Si Si O O O Si O O Si O O Si Si O Si O Si O O Si Si Si O O O O O Si O O O O O O O O O Si O O O Si O Si O Si O O O Si O Hf Hf Hf O O O O O O O O O O O O Hf Hf Hf O O Hf Hf Hf O Hf Hf O Hf Hf O O O O O Hf O O O Hf Hf O Hf O O O Hf O Hf O O O O O O O O Hf O O O O O O Hf Hf Hf O Hf O O O O Li O O Li Ba O Ba Li Li Li O Li O", "tags": "1110001011101001010110000001010001111000110010010101001010110110100101012222112221122111111211222121212111221111211122122111122222122121222111221111111111111", "positions_angstrom": [[8.505, 7.452, 12.622], [9.415, 4.94, 9.738], [4.446, 10.034, 9.874], [1.648, 9.165, 5.616], [3.771, 7.743, 5.238], [7.476, 1.032, 5.879], [2.173, 2.706, 11.685], [8.667, 5.42, 8.292], [8.738, 4.963, 14.412], [2.481, 9.813, 14.259], [5.353, 3.572, 11.433], [5.131, 8.196, 6.025], [8.428, 0.675, 13.582], [7.151, 5.95, 8.172], [3.136, 3.356, 7.181], [4.582, 5.972, 12.046], [9.757, 3.975, 6.27], [6.942, 7.21, 12.115], [4.71, 3.02, 7.153], [3.297, 2.241, 10.555], [1.71, 4.489, 9.221], [0.182, 9.459, 6.232], [2.316, 7.725, 5.934], [6.136, 0.165, 7.901], [9.752, 8.157, 5.895], [8.655, 4.036, 7.458], [6.038, 0.501, 6.342], [0.927, 6.149, 11.126], [9.465, 2.635, 5.464], [0.554, 4.879, 10.344], [4.958, 1.707, 6.215], [1.26, 6.576, 5.515], [10.224, 6.617, 6.08], [3.735, 8.964, 10.84], [2.975, 3.83, 12.543], [4.892, 2.49, 10.28], [7.634, 5.504, 15.485], [5.891, 5.716, 7.183], [1.317, 1.88, 8.483], [0.708, 3.971, 6.987], [6.008, 10.428, 9.505], [4.485, 4.428, 12.56], [0.189, 0.71, 8.642], [9.818, 6.382, 7.651], [4.995, 4.468, 14.101], [0.458, 9.828, 7.808], [9.933, 0.17, 5.516], [6.052, 1.334, 10.435], [9.016, 1.282, 6.232], [0.73, 3.391, 11.218], [6.062, 6.858, 6.009], [10.233, 0.471, 10.141], [9.345, 1.273, 7.853], [4.539, 5.926, 8.075], [3.514, 7.654, 9.902], [2.402, 7.455, 7.544], [9.193, 7.987, 11.304], [9.585, 5.311, 5.342], [9.432, 10.003, 13.969], [5.395, 7.313, 14.219], [4.741, 8.423, 7.596], [4.75, 8.603, 12.049], [1.784, 10.278, 12.886], [5.104, 2.772, 8.698], [5.4, 7.241, 12.62], [5.697, 9.625, 5.519], [1.774, 3.389, 8.052], [8.999, 6.056, 13.23], [5.662, 4.224, 6.584], [10.171, 4.835, 15.172], [3.788, 7.325, 8.351], [7.167, 9.493, 10.004], [4.377, 4.457, 22.322], [7.877, 9.71, 22.34], [6.127, 1.793, 21.225], [7.877, 0.678, 20.948], [9.478, 7.418, 19.139], [0.698, 9.639, 17.882], [6.129, 8.415, 22.709], [4.378, 3.204, 20.737], [7.881, 8.459, 20.755], [8.54, 1.942, 16.615], [3.806, 8.082, 16.277], [6.125, 5.605, 22.755], [6.124, 0.359, 22.761], [0.808, 5.669, 18.053], [3.249, 9.588, 18.099], [1.25, 5.542, 16.041], [2.72, 2.467, 17.026], [7.766, 8.705, 18.682], [2.718, 7.146, 19.111], [4.377, 0.677, 20.94], [7.15, 5.766, 17.433], [0.052, 4.021, 18.89], [4.377, 9.712, 22.337], [0.877, 0.678, 20.941], [0.877, 4.459, 22.328], [7.684, 2.685, 18.264], [4.38, 8.457, 20.754], [2.154, 9.391, 16.254], [7.876, 4.457, 22.326], [8.682, 4.574, 18.408], [2.627, 0.361, 22.758], [0.953, 7.631, 16.453], [6.303, 7.058, 19.096], [2.96, 4.387, 16.331], [2.629, 7.047, 21.234], [9.624, 3.165, 22.701], [8.652, 10.297, 18.124], [0.74, 3.065, 17.348], [4.443, 7.823, 18.264], [0.838, 7.78, 18.589], [9.63, 8.418, 22.711], [4.522, 0.586, 18.565], [9.643, 2.079, 19.071], [5.162, 6.198, 17.093], [7.878, 5.933, 20.942], [9.626, 1.796, 21.229], [7.842, 7.725, 16.941], [9.629, 7.048, 21.236], [2.629, 5.606, 22.755], [4.411, 1.357, 16.763], [1.644, 0.936, 16.321], [5.835, 9.451, 18.155], [2.903, 1.874, 18.937], [2.628, 3.166, 22.693], [0.873, 3.205, 20.743], [9.628, 0.361, 22.762], [2.627, 1.794, 21.224], [7.877, 3.206, 20.74], [6.487, 3.856, 17.238], [9.627, 5.606, 22.755], [0.879, 5.93, 20.941], [9.908, 10.077, 15.52], [0.878, 8.456, 20.754], [10.159, 0.858, 17.29], [0.877, 9.712, 22.336], [6.128, 7.048, 21.234], [6.126, 3.163, 22.694], [4.22, 6.024, 15.316], [6.188, 1.633, 19.118], [8.588, 8.548, 13.881], [4.379, 5.93, 20.937], [2.627, 8.418, 22.708], [9.484, 8.194, 16.012], [2.432, 6.313, 14.663], [8.175, 3.58, 13.832], [0.591, 7.863, 11.272], [6.23, 9.496, 15.434], [2.351, 9.457, 11.55], [8.636, 2.232, 11.462], [9.025, 9.585, 10.357], [7.462, 7.762, 10.318], [6.529, 3.86, 15.162], [0.206, 9.86, 12.959], [8.594, 2.092, 14.786], [1.853, 1.385, 12.574]]}, "structure_after_r2SCAN": {"cell_angstrom": [10.5, 10.5, 28.0], "elements": "Si O O O O O Si Si Si O O Si O O O O Si O Si O O Si Si O O O Si O O Si O O Si Si O Si O Si O O Si Si Si O O O O O Si O O O O O O O O O Si O O O Si O Si O Si O O O Si O Hf Hf Hf O O O O O O O O O O O O Hf Hf Hf O O Hf Hf Hf O Hf Hf O Hf Hf O O O O O Hf O O O Hf Hf O Hf O O O Hf O Hf O O O O O O O O Hf O O O O O O Hf Hf Hf O Hf O O O O Li O O Li Ba O Ba Li Li Li O Li O", "tags": "1110001011101001010110000001010001111000110010010101001010110110100101012222112221122111111211222121212111221111211122122111122222122121222111221111111111111", "positions_angstrom": [[8.495, 7.319, 12.399], [9.426, 4.921, 9.721], [4.47, 9.979, 9.829], [1.648, 9.165, 5.616], [3.771, 7.743, 5.238], [7.476, 1.032, 5.879], [2.152, 2.646, 11.646], [8.667, 5.42, 8.292], [8.777, 4.827, 14.191], [2.542, 9.729, 14.1], [5.347, 3.529, 11.366], [5.131, 8.196, 6.025], [8.439, 0.538, 13.298], [7.151, 5.95, 8.172], [3.136, 3.356, 7.181], [4.549, 5.912, 11.956], [9.757, 3.975, 6.27], [6.927, 7.126, 11.872], [4.71, 3.02, 7.153], [3.28, 2.166, 10.524], [1.721, 4.488, 9.217], [0.182, 9.459, 6.232], [2.316, 7.725, 5.934], [6.136, 0.165, 7.901], [9.752, 8.157, 5.895], [8.655, 4.036, 7.458], [6.038, 0.501, 6.342], [0.948, 6.1, 11.161], [9.465, 2.635, 5.464], [0.564, 4.855, 10.35], [4.958, 1.707, 6.215], [1.26, 6.576, 5.515], [10.224, 6.617, 6.08], [3.76, 8.927, 10.807], [2.974, 3.754, 12.501], [4.87, 2.435, 10.256], [7.743, 5.375, 15.317], [5.891, 5.716, 7.183], [1.317, 1.88, 8.483], [0.708, 3.971, 6.987], [6.021, 10.398, 9.492], [4.475, 4.373, 12.481], [0.189, 0.71, 8.642], [9.818, 6.382, 7.651], [5.046, 4.376, 13.988], [0.458, 9.828, 7.808], [9.933, 0.17, 5.516], [6.032, 1.29, 10.423], [9.016, 1.282, 6.232], [0.723, 3.346, 11.178], [6.062, 6.858, 6.009], [10.244, 0.468, 10.138], [9.345, 1.273, 7.853], [4.539, 5.926, 8.075], [3.523, 7.606, 9.9], [2.402, 7.455, 7.544], [9.201, 7.879, 11.098], [9.585, 5.311, 5.342], [9.418, 9.868, 13.75], [5.521, 7.174, 14.086], [4.741, 8.423, 7.596], [4.76, 8.556, 12.022], [1.786, 10.213, 12.776], [5.104, 2.772, 8.698], [5.428, 7.157, 12.492], [5.697, 9.625, 5.519], [1.774, 3.389, 8.052], [8.931, 5.89, 12.962], [5.662, 4.224, 6.584], [10.258, 4.697, 14.836], [3.788, 7.325, 8.351], [7.203, 9.484, 9.963], [4.391, 4.334, 22.075], [7.891, 9.587, 22.093], [6.14, 1.67, 20.978], [7.891, 0.555, 20.701], [9.477, 7.296, 18.888], [0.709, 9.518, 17.652], [6.142, 8.292, 22.462], [4.392, 3.081, 20.49], [7.894, 8.336, 20.508], [8.553, 1.844, 16.384], [3.854, 7.97, 16.081], [6.138, 5.481, 22.508], [6.137, 0.236, 22.514], [0.82, 5.555, 17.789], [3.266, 9.472, 17.902], [1.277, 5.453, 15.77], [2.733, 2.352, 16.768], [7.775, 8.609, 18.447], [2.722, 7.028, 18.869], [4.391, 0.554, 20.693], [7.197, 5.656, 17.242], [0.088, 3.911, 18.64], [4.39, 9.588, 22.09], [0.89, 0.555, 20.694], [0.89, 4.336, 22.08], [7.71, 2.572, 18.042], [4.393, 8.334, 20.506], [2.184, 9.28, 16.078], [7.889, 4.334, 22.078], [8.72, 4.459, 18.181], [2.641, 0.238, 22.511], [0.962, 7.532, 16.208], [6.342, 6.948, 18.878], [2.967, 4.299, 16.114], [2.642, 6.924, 20.987], [9.637, 3.042, 22.454], [8.664, 10.204, 17.911], [0.761, 2.95, 17.101], [4.469, 7.706, 18.077], [0.835, 7.646, 18.343], [9.644, 8.294, 22.464], [4.533, 0.485, 18.33], [9.669, 1.971, 18.833], [5.19, 6.075, 16.929], [7.891, 5.81, 20.695], [9.64, 1.673, 20.982], [7.832, 7.638, 16.706], [9.642, 6.925, 20.988], [2.642, 5.483, 22.508], [4.411, 1.208, 16.508], [1.642, 0.812, 16.101], [5.848, 9.344, 17.951], [2.91, 1.771, 18.678], [2.642, 3.042, 22.446], [0.886, 3.082, 20.496], [9.642, 0.237, 22.515], [2.641, 1.671, 20.976], [7.89, 3.082, 20.493], [6.509, 3.759, 17.042], [9.64, 5.482, 22.508], [0.892, 5.807, 20.694], [9.851, 9.979, 15.304], [0.891, 8.333, 20.506], [10.167, 0.747, 17.062], [0.891, 9.589, 22.089], [6.141, 6.925, 20.986], [6.14, 3.04, 22.447], [4.256, 5.94, 15.166], [6.201, 1.52, 18.872], [8.598, 8.402, 13.663], [4.392, 5.807, 20.69], [2.641, 8.295, 22.46], [9.473, 8.09, 15.781], [2.493, 6.243, 14.446], [8.176, 3.44, 13.651], [0.605, 7.824, 11.215], [6.196, 9.426, 15.23], [2.366, 9.456, 11.427], [8.589, 2.263, 11.302], [9.037, 9.582, 10.367], [7.493, 7.738, 10.124], [6.587, 3.745, 15.009], [0.24, 9.701, 12.807], [8.587, 1.922, 14.555], [1.817, 1.334, 12.541]]}, "run_times": ["melt and quench of 2 cells with the learned potential PET-MAD, 64 runs (157 atoms): 1,957 to 4,808 s each on 4 vCPUs (AMD EPYC, Intel Xeon).", "r²SCAN relaxation, 126 runs (157 atoms): 85 to 944 s each on 16 vCPUs (AMD EPYC, Intel Xeon).", "HSE06 single point, 4 runs (157 atoms): 383 to 562 s each on 16 vCPUs (AMD EPYC)."]}